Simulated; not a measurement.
{"material": "Cr(110) on ZnWO₄(010) (wolframite structure)", "family": "metal films on oxides and halides", "design": {"metal": "Cr(110)", "substrate": "ZnWO4(010)"}, "interface": "Cr(110) on ZnWO₄(010) (wolframite structure)", "metal_structure": "bcc", "model": "A clean film on a clean face, at 0 K. It is strained to a common cell with at least six of its atoms to a layer, and never to a smaller one or a multiple of that, even where the two lattices match, so it usually meets the face at many different sites. The work of adhesion is the work to part them, or twice the metal's surface energy if that is less. The contact angle follows from it by the Young–Dupré equation.", "method": "r²SCAN+rVV10 with PAW at 450 eV, in our DFT code. The learned potential PET-MAD searched for the face's reconstruction and the film's placing, and DFT relaxed the lowest that it found, with the ceramic's lower half held and the film's outer layers rigid. There is no dipole correction. Each material's crystal and surface energy, and an insulator's band edges, were calculated once beforehand, and aren't among this design's timed runs.", "check_against_measurements": {"summary": "The work of adhesion was compared with published wetting, mostly read at second hand (Harding 1970, Ogino 1973, Li 1992, Gladkikh 2015, and others). Nearly all is of liquid drops, whose works were divided by 0.78, the median ratio of the liquids' measured tensions to the calculated surface energies. On 46 pairs, changes were 0.73 J/m² off, against 0.84 for predicting none, but changes of substrate alone were no better than predicting none, and Fe, Co and Ni on silica came out about 1 J/m² too low. So the least change is supported only for a change of metal. A single contact angle, fitted to all pairs, does better, at 0.60. Pairs that reacted in the laboratory were left out, though some are allowed here, such as Ti on MgO. The angle was not scored, and the height and the barrier are unchecked. Three pairs that were found later, on Y₂O₃ and BaTiO₃, were missed by 0.4 to 0.6 J/m², and leave those figures nearly as they are. Only 16 of the listed crystals were compared, so the rest are unchecked, as are films of Sb, Bi and compounds.", "properties": {"work of adhesion": {"bar": "missed, with an error in a change of 0.73 J/m² where at most 0.45 was allowed, and 73% of signs right where 80% were needed", "least_change_taken_as_resolved": "0.8 J/m²"}}, "failed": {"a work of adhesion's change between two substrates": "an error in a change of 0.68 J/m², against a bar of 0.45 and 0.60 for predicting no change"}}, "known_limit": "The work to part is the strained film's, while the metal's surface energy is the unstrained one. The contact angle, the cap on the work of adhesion and any interface energy therefore mix the two, and may be biased where the strain changes the film's area by over 5%, as it does in this cell. The size of that bias wasn't calculated.", "warnings": ["A barrier below about 1 eV may be no barrier at all, since r²SCAN's Fermi level stops near its own conduction edge, which lies up to 0.8 eV below HSE06's.", "This method makes chromium far too magnetic, with 2.4 to 2.8 μB inside test films and a lattice constant of 2.945 Å in our DFT code, and 2.7 μB and 2.950 Å for the crystal in VASP, against a measured 0.62 μB and 2.884 Å (as quoted by Harris-Lee et al. 2021, arXiv:2103.02532). Held nonmagnetic, in cells of other strains, its surface energy was a quarter higher, and its work to part about 0.1 J/m² higher on three oxides and 1.0 higher on one nitride. So its values needn't be real chromium's.", "The pair was screened for reactions by a potential with no spin, which can miss this metal's.", "There is no Hubbard U, and no spin unless the metal is a magnet, so electrons that pass to the oxide's cations are poorly described."], "work_of_adhesion_J_per_m2": 1.89, "work_to_part_J_per_m2": 1.89, "work_to_part_before_sides_relax_J_per_m2": 4.26, "work_to_part_by_PET_MAD_J_per_m2": 1.84, "given_back_as_sides_relax_J_per_m2": {"film": 0.11, "ceramic": 2.27}, "contact_angle_degrees": 113, "metal_surface_energy_J_per_m2": 3.13, "ceramic_surface_energy_mean_of_both_faces_J_per_m2": 0.68, "first_layer_above_highest_ceramic_atom_angstrom": 1.27, "first_layer_to_nearest_ceramic_atom": {"Cr–O": {"least_angstrom": 1.9, "mean_angstrom": 2.0, "film_atoms": 12, "film_atoms_near_the_least": 12, "near_means_within_angstrom": 0.35}, "Cr–Zn": {"least_angstrom": 2.52, "mean_angstrom": 2.9, "film_atoms": 12, "film_atoms_near_the_least": 7, "near_means_within_angstrom": 0.35}, "Cr–W": {"least_angstrom": 2.81, "mean_angstrom": 3.37, "film_atoms": 12, "film_atoms_near_the_least": 4, "near_means_within_angstrom": 0.35}}, "in_the_top_angstrom_of_a_cell_of_the_bare_face": "2 O and 1 Zn", "area_angstrom2": 68.5, "film_principal_strains": [-0.03, -0.0409], "angle_as_laid_between_film_shortest_in_plane_bond_and_face_shortest_repeat_degrees": 19.4, "k_mesh": [5, 2, 1], "electron_barrier_with_HSE06_edges_eV": 0.67, "ceramic_HSE06_gap_on_its_mesh_eV": 4.42, "barrier_range_over_the_middle_atoms_eV": 0.54, "barrier_definition": "The bulk's HSE06 conduction edge, lined up on the electrostatic potential at the slab's middle atoms, less the slab's r²SCAN+rVV10 Fermi level. The range is the span of those atoms' line-ups. That span is between single sites of a thin, relaxed slab, and isn't the mean's error. In 173 test designs the innermost atoms alone moved the mean by at most about 0.25 eV.", "bulk_HSE06_and_r2SCAN_edges_seconds_on_16_CPUs": 89, "crystals": ["ZnWO₄ is indexed in P2/c, with a = 4.657 Å, b = 5.696 Å, c = 4.901 Å, β = 90.5°, as DFT relaxed it. It started from the Crystallography Open Database's entry 1520641, which PET-MAD relaxed first."], "structure_relaxed_by_PET_MAD": {"cell_angstrom": [[-4.901, 0.0, 0.0], [0.114, -13.971, 0.0], [0.0, 0.0, 28.706]], "elements": ["O", "O", "O", "O", "O", "O", "Zn", "Zn", "Zn", "W", "W", "W", "O", "O", "O", "O", "O", "O", "O", "O", "O", "O", "O", "O", "W", "W", "W", "Zn", "Zn", "Zn", "O", "O", "O", "O", "O", "O", "O", "O", "O", "O", "O", "O", "Zn", "Zn", "Zn", "W", "W", "W", "O", "O", "O", "O", "O", "O", "O", "O", "O", "O", "O", "O", "W", "W", "W", "Zn", "Zn", "Zn", "O", "O", "O", "O", "O", "O", "Cr", "Cr", "Cr", "Cr", "Cr", "Cr", "Cr", "Cr", "Cr", "Cr", "Cr", "Cr", "Cr", "Cr", "Cr", "Cr", "Cr", "Cr", "Cr", "Cr", "Cr", "Cr", "Cr", "Cr", "Cr", "Cr", "Cr", "Cr", "Cr", "Cr", "Cr", "Cr", "Cr", "Cr", "Cr", "Cr", "Cr", "Cr", "Cr", "Cr", "Cr", "Cr", "Cr", "Cr", "Cr", "Cr", "Cr", "Cr"], "positions_angstrom": [[-2.04, -8.113, 5.503], [-2.078, -3.456, 5.503], [-2.002, -12.769, 5.503], [-0.279, -5.847, 5.5], [-0.317, -1.19, 5.5], [-0.241, -10.504, 5.5], [-3.591, -9.308, 6.032], [-3.629, -4.651, 6.032], [-3.553, -13.964, 6.032], [-1.161, -6.977, 6.558], [-1.199, -2.32, 6.558], [-1.123, -11.633, 6.558], [-4.554, -8.014, 7.081], [-4.592, -3.357, 7.081], [-4.516, -12.67, 7.081], [-2.671, -5.949, 7.081], [-2.709, -1.292, 7.081], [-2.633, -10.606, 7.081], [-0.248, -5.97, 8.253], [-0.286, -1.313, 8.253], [-0.21, -10.627, 8.253], [-2.083, -7.998, 8.256], [-2.121, -3.341, 8.256], [-2.045, -12.655, 8.256], [-3.616, -6.988, 8.725], [-3.654, -2.331, 8.725], [-3.578, -11.645, 8.725], [-1.186, -4.659, 9.477], [-1.225, -0.002, 9.477], [-1.148, -9.316, 9.477], [-2.878, -5.79, 9.826], [-2.916, -1.134, 9.826], [-2.84, -10.447, 9.826], [-4.36, -8.18, 9.826], [-4.398, -3.523, 9.826], [-4.322, -12.837, 9.826], [-1.946, -8.193, 11.264], [-1.949, -3.541, 11.239], [-1.819, -12.835, 11.227], [-0.49, -5.814, 11.25], [-0.432, -1.131, 11.208], [-0.361, -10.43, 11.195], [-3.632, -9.26, 11.548], [-3.668, -4.712, 11.495], [-3.653, 0.058, 11.452], [-1.269, -6.965, 12.372], [-1.169, -2.341, 12.284], [-1.062, -11.628, 12.312], [-4.678, -8.036, 12.934], [-4.506, -3.312, 12.839], [-4.404, -12.64, 12.841], [-2.833, -6.006, 12.821], [-2.703, -1.233, 12.764], [-2.614, -10.559, 12.844], [-0.345, -5.9, 13.927], [-0.25, -1.214, 13.872], [-0.187, -10.587, 13.85], [-2.308, -8.06, 14.013], [-2.014, -3.2, 13.967], [-1.996, -12.63, 13.91], [-3.778, -7.003, 14.542], [-3.596, -2.159, 14.317], [-3.493, -11.537, 14.425], [-1.143, -4.583, 15.06], [-1.17, 0.053, 14.95], [-1.378, -9.544, 14.915], [-2.811, -5.642, 15.351], [-2.946, -0.88, 15.656], [-3.675, -10.096, 15.825], [-5.201, -7.828, 15.741], [-3.816, -3.255, 15.891], [-4.528, -12.551, 15.753], [-4.848, -10.914, 17.14], [-6.362, -8.515, 17.231], [-7.926, -13.127, 16.98], [-4.834, -17.89, 17.282], [-6.336, -15.411, 17.168], [-7.952, -20.207, 17.119], [-7.197, -10.829, 17.026], [-3.796, -8.498, 16.999], [-5.581, -13.173, 17.281], [-7.184, -17.802, 17.216], [-4.042, -15.596, 17.066], [-5.356, -20.271, 17.145], [-6.421, -12.052, 19.122], [-8.046, -9.733, 19.106], [-4.726, -14.348, 19.114], [-6.372, -19.048, 19.144], [-7.994, -16.688, 19.111], [-4.658, -21.348, 19.123], [-5.582, -9.716, 19.063], [-7.13, -21.359, 19.099], [-3.915, -12.019, 19.085], [-5.552, -16.694, 19.139], [-7.221, -14.385, 19.102], [-3.899, -19.03, 19.125], [-4.776, -10.881, 21.123], [-6.429, -8.553, 21.123], [-8.025, -13.21, 21.123], [-4.719, -17.866, 21.123], [-6.372, -15.538, 21.123], [-7.968, -20.195, 21.123], [-7.227, -10.881, 21.123], [-3.978, -8.553, 21.123], [-5.574, -13.21, 21.123], [-7.17, -17.866, 21.123], [-3.921, -15.538, 21.123], [-5.517, -20.195, 21.123], [-6.4, -12.045, 23.205], [-8.053, -9.717, 23.205], [-4.748, -14.374, 23.205], [-6.344, -19.031, 23.205], [-7.996, -16.702, 23.205], [-4.691, -21.359, 23.205], [-5.603, -9.717, 23.206], [-7.141, -21.359, 23.206], [-3.95, -12.045, 23.206], [-5.546, -16.702, 23.206], [-7.198, -14.374, 23.206], [-3.893, -19.031, 23.206]]}, "structure_relaxed_by_DFT": {"cell_angstrom": [[-4.901, 0.0, 0.0], [0.114, -13.971, 0.0], [0.0, 0.0, 28.706]], "elements": ["O", "O", "O", "O", "O", "O", "Zn", "Zn", "Zn", "W", "W", "W", "O", "O", "O", "O", "O", "O", "O", "O", "O", "O", "O", "O", "W", "W", "W", "Zn", "Zn", "Zn", "O", "O", "O", "O", "O", "O", "O", "O", "O", "O", "O", "O", "Zn", "Zn", "Zn", "W", "W", "W", "O", "O", "O", "O", "O", "O", "O", "O", "O", "O", "O", "O", "W", "W", "W", "Zn", "Zn", "Zn", "O", "O", "O", "O", "O", "O", "Cr", "Cr", "Cr", "Cr", "Cr", "Cr", "Cr", "Cr", "Cr", "Cr", "Cr", "Cr", "Cr", "Cr", "Cr", "Cr", "Cr", "Cr", "Cr", "Cr", "Cr", "Cr", "Cr", "Cr", "Cr", "Cr", "Cr", "Cr", "Cr", "Cr", "Cr", "Cr", "Cr", "Cr", "Cr", "Cr", "Cr", "Cr", "Cr", "Cr", "Cr", "Cr", "Cr", "Cr", "Cr", "Cr", "Cr", "Cr"], "positions_angstrom": [[-2.04, -8.113, 5.503], [-2.078, -3.456, 5.503], [-2.002, -12.769, 5.503], [-0.279, -5.847, 5.5], [-0.317, -1.19, 5.5], [-0.241, -10.504, 5.5], [-3.591, -9.308, 6.032], [-3.629, -4.651, 6.032], [-3.553, -13.964, 6.032], [-1.161, -6.977, 6.558], [-1.199, -2.32, 6.558], [-1.123, -11.633, 6.558], [-4.554, -8.014, 7.081], [-4.592, -3.357, 7.081], [-4.516, -12.67, 7.081], [-2.671, -5.949, 7.081], [-2.709, -1.292, 7.081], [-2.633, -10.606, 7.081], [-0.248, -5.97, 8.253], [-0.286, -1.313, 8.253], [-0.21, -10.627, 8.253], [-2.083, -7.998, 8.256], [-2.121, -3.341, 8.256], [-2.045, -12.655, 8.256], [-3.616, -6.988, 8.725], [-3.654, -2.331, 8.725], [-3.578, -11.645, 8.725], [-1.186, -4.659, 9.477], [-1.225, -0.002, 9.477], [-1.148, -9.316, 9.477], [-2.878, -5.79, 9.826], [-2.916, -1.134, 9.826], [-2.84, -10.447, 9.826], [-4.36, -8.18, 9.826], [-4.398, -3.523, 9.826], [-4.322, -12.837, 9.826], [-1.972, -8.17, 11.264], [-1.949, -3.542, 11.155], [-1.826, -12.83, 11.177], [-0.466, -5.836, 11.231], [-0.418, -1.126, 11.196], [-0.362, -10.42, 11.182], [-3.653, -9.254, 11.622], [-3.654, -4.723, 11.532], [-3.651, 0.079, 11.504], [-1.248, -6.966, 12.376], [-1.171, -2.366, 12.241], [-1.085, -11.631, 12.301], [-4.693, -8.035, 12.951], [-4.533, -3.343, 12.74], [-4.445, -12.65, 12.826], [-2.79, -5.98, 12.846], [-2.692, -1.265, 12.701], [-2.621, -10.572, 12.785], [-0.311, -5.893, 13.937], [-0.258, -1.298, 13.936], [-0.191, -10.577, 13.852], [-2.327, -8.056, 14.032], [-2.044, -3.28, 13.877], [-1.997, -12.619, 13.892], [-3.738, -6.943, 14.574], [-3.571, -2.197, 14.269], [-3.514, -11.52, 14.412], [-1.08, -4.517, 15.068], [-1.173, 0.088, 14.978], [-1.359, -9.523, 14.952], [-2.72, -5.631, 15.39], [-2.788, -1.026, 15.597], [-3.645, -10.122, 15.901], [-5.149, -7.798, 15.79], [-3.712, -3.21, 15.964], [-4.415, -12.572, 15.809], [-4.779, -10.882, 17.242], [-6.29, -8.505, 17.301], [-7.908, -13.08, 17.232], [-4.744, -17.884, 17.309], [-6.277, -15.378, 17.232], [-7.848, -20.157, 17.192], [-7.149, -10.721, 17.164], [-3.8, -8.519, 17.088], [-5.489, -13.158, 17.343], [-7.101, -17.76, 17.284], [-3.849, -15.546, 17.17], [-5.316, -20.223, 17.209], [-6.313, -11.989, 19.348], [-7.952, -9.664, 19.33], [-4.651, -14.327, 19.334], [-6.268, -18.997, 19.343], [-7.919, -16.65, 19.343], [-4.57, -21.308, 19.343], [-5.493, -9.674, 19.316], [-7.04, -21.31, 19.32], [-3.846, -11.98, 19.335], [-5.459, -16.648, 19.329], [-7.12, -14.319, 19.34], [-3.811, -18.986, 19.337], [-4.684, -10.832, 21.446], [-6.337, -8.503, 21.446], [-7.933, -13.16, 21.446], [-4.627, -17.817, 21.446], [-6.28, -15.488, 21.446], [-7.876, -20.145, 21.446], [-7.135, -10.832, 21.447], [-3.886, -8.503, 21.447], [-5.482, -13.16, 21.447], [-7.078, -17.817, 21.447], [-3.829, -15.488, 21.447], [-5.425, -20.145, 21.447], [-6.308, -11.996, 23.529], [-7.961, -9.667, 23.529], [-4.656, -14.324, 23.529], [-6.251, -18.981, 23.529], [-7.904, -16.653, 23.529], [-4.599, -21.31, 23.529], [-5.511, -9.667, 23.529], [-7.049, -21.31, 23.529], [-3.858, -11.996, 23.529], [-5.454, -16.653, 23.529], [-7.106, -14.324, 23.529], [-3.801, -18.981, 23.529]]}, "notes_on_the_results": {"warnings": ["The ceramic's top, from which the height is taken, is at its highest O, and 0.44 Å above the bare face's. Of the atoms in its outer 1 Å, 4 of 6 O have risen by 0.26 to 0.44 Å and 1 of 6 O has sunk by 0.14 Å. The rest have kept their heights within 0.1 Å.", "The ceramic itself would cleave for less than the work of adhesion, at 1.35 J/m²."]}, "run_times": ["search of a film's placings with PET-MAD (120 atoms): 103 s on 16 vCPUs (AMD EPYC).", "r²SCAN+rVV10 relaxation of a slab in our DFT code (120 atoms): 1,068 s on 60 vCPUs (Intel Xeon).", "r²SCAN+rVV10 relaxation of a slab in our DFT code, 4 runs (48 to 72 atoms): 58 to 678 s each on 16 vCPUs (AMD EPYC, Intel Xeon).", "r²SCAN+rVV10 levels of a slab in our DFT code (120 atoms): 76 s on 60 vCPUs (AMD EPYC)."]}